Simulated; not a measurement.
{"formula": "TiPd3", "space_group": "P6_3/mmc", "property": "dilute substitutional solute", "of": {"solute": "Ge"}, "method": {"name": "r²SCAN supercell, relaxed in a fixed cell and corrected for its strain", "program": "dft", "known_error": "In pure non-magnetic metals, plain r²SCAN missed 22 measured heats of solution by 0.13 eV on average and up to 0.5, 32 changes of volume by 0.6 Å³ and up to 3.8, with transition metals' the worst, and 18 bindings with a vacancy by 0.07 eV and up to 0.2, and all three heats at saturation were 0.3 to 0.7 eV too high; no compound was checked."}, "notes": ["One atom of Ge took the place of one of Ti or Pd in a supercell of 48 atoms that repeats every 9.5 Å, and the atoms were relaxed in the fixed cell. Each of four unlike sites was calculated.", "An element's sites are numbered in the order in which the structure lists them."], "structure": {"cell": {"a": 5.506, "c": 8.993}, "sites": [["Ti", "2a", 0, 0, 0], ["Ti", "2c", "1/3", "2/3", 0.25], ["Pd", "6g", 0.5, 0, 0], ["Pd", "6h", 0.8336, 0.6672, 0.25]], "relaxed_in": "r²SCAN", "starting_structure": "a calculated one from the Materials Project"}, "values": {"replaces": "Ti", "site": ["Ti", "2c", "1/3", "2/3", 0.25], "heat_of_solution_from_its_element_eV": -0.92, "chemical_potential_of_the_replaced_atom_for_that_heat_from_its_element_eV": -2.16, "heat_of_solution_at_saturation_eV": 0.36, "change_of_volume_Å3_per_solute_atom": 0.0}, "ground_state": {"method": "r²SCAN", "program": "dft", "energy_above_hull_meV_per_atom": 0, "magnetic_order": "none"}, "notes_on_the_results": {"notes": ["Its heat of solution on Ti2 is −0.92 eV, counted from Ge (space group Fd-3m), so dissolving it gives off heat. That is for the growth of the host that favours the solute most, with a chemical potential, counted from the element at 0 K, of −2.16 eV for Ti, in equilibrium with solid TiPd₅ (structure by analogy). The heat would be −0.61 eV on Ti1, 0.25 eV on Pd2 and 0.42 eV on Pd1, in the growth that favours each. So those differences needn't be site preferences. The Ge prefers the site of Ti2 to that of Pd2 by 1.72 eV where the host is grown poorest in Ti, and the site of Pd2 to that of Ti2 by 0.44 eV where it is poorest in Pd. At saturation the heat on Ti2 is 0.36 eV, with chemical potentials, counted from the elements at 0 K, of −1.28 eV for Ge and −2.15 eV for Ti, in equilibrium with solid Pd₃Ge (structure by analogy). That heat depends on how stable solid Pd₃Ge really is, for which only a predicted structure was used. The higher the heat at saturation, the less dissolves.", "With the Ge on Ti2, relaxing moves the nearest atoms: 12 Pd by 0.02 Å outwards. The Ge stays on the site, and as nearest neighbours has 12 Pd at 2.77 Å. By the cell's stress and the host's bulk modulus, each atom of Ge would hardly change the crystal's volume, by 0.0 Å³. This state has no moments, and no run started with one on the solute.", "On Ti1 the Ge would change the volume by +0.1 Å³, and has 12 Pd at 2.74 to 2.78 Å. On Pd2 it would change the volume by +1.7 Å³, and has 8 Pd at 2.66 to 2.72 Å and 4 Ti at 2.88 to 2.93 Å. On Pd1 it would change the volume by +1.7 Å³, and has 8 Pd at 2.70 Å and 4 Ti at 2.86 Å.", "No site between the atoms was calculated. Each cell was relaxed again after the Ge had been pushed 0.3 Å off its place, so that no symmetry could hold it. That gained no more than 0.02 eV. A lower form may still have been missed. Zero-point motion and the entropy of vibrations are left out."]}, "run_times": {"this_property": ["Choice of a supercell: 2 s on 16 vCPUs (AMD EPYC).", "r²SCAN single point (16 atoms, 648 k-points): 96 s on 4 vCPUs (Intel Xeon Platinum 8175M).", "r²SCAN single point, 10 runs: from 15 s (16 atoms, 648 k-points) to 3.1 min (48 atoms, 6×6×6 k-mesh) on 16 vCPUs (AMD EPYC), summing to 13 min.", "r²SCAN relaxation in a fixed cell, 12 runs (48 atoms, 25 k-points): from 16 s (4 steps) to 61 s (5 steps) on 16 vCPUs (AMD EPYC), summing to 8.3 min.", "Together these used 5.8 vCPU-hours.", "Its runs, timed or not, include those on the perfect crystal, but not any shared ones behind its elements' energies and its competing phases."]}}